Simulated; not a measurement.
{"formula": "AgTiS2", "space_group": "P6_3/mmc", "property": "optical response and colour of a metal", "method": {"name": "r²SCAN", "program": "dft", "known_error": "In our tests on 21 metals, its reflectance near 633 nm missed the measured one by 4 percentage points in the median, but by 19 to 28 in copper, TiN and AuAl₂, and in an earlier test by 38 in VN."}, "notes": ["The spectrum is that of independent particles, without local fields or spin–orbit coupling. The free electrons' damping isn't calculated, but taken as 0.1 eV. The transitions between bands are smeared by 0.1 eV, and their lifetimes, which would smooth peaks and dips, are left out.", "A reflectance is a flat surface's at normal incidence, and the colour is that of its mirror reflection in daylight. They and ε are means over polarisations. The film is free-standing and has that mean ε, and the sunlight is AM1.5G. The sphere is far smaller than the wavelength, and a value for a range is a mean over photon energy. The dip is the lowest clear local minimum from 390 to 750 nm, and its place is only rough.", "r²SCAN puts the filled d bands of Ag too high, so any transitions from them begin too low, in a true metal by some tenths of an eV.", "The lowest plasmon is taken as the first energy at which ε₁ rises through zero with an ε₂ under 2, or under 5 if that zero is sharp. The strongest peak of energy loss can lie far higher. Over 8 eV ε₁ often grazes zero, so the plasmon can be many eV wide, and another zero could have counted. Its energy hasn't been tested against measurement."], "structure": {"cell": {"a": 3.4, "c": 15.382}, "sites": [["Ag", "2c", "1/3", "2/3", 0.25], ["Ti", "2a", 0, 0, 0], ["S", "4f", "1/3", "2/3", 0.0936]], "relaxed_in": "r²SCAN", "starting_structure": "a calculated one from the Alexandria database"}, "values": {"unscreened_plasma_energy_of_free_electrons_eV": 3.41, "least_unscreened_plasma_energy_over_polarisations_eV": 3.22, "polarisation_of_plasmon_and_onset": "along c", "lowest_plasmon_eV": 10.86, "interband_onset_eV": 0.33, "reflectance_percent": {"450 nm": 24, "550 nm": 28, "633 nm": 32, "650 nm": 32}, "permittivity_at_633_nm": {"ε1": 2.4, "ε2": 7.4}, "dip_in_reflectance": {"wavelength_nm": 430, "reflectance_percent": 21}, "interband_ε2": {"0.5 eV": 5.6, "0.75 eV": 13, "1 eV": 12, "1.25 eV": 7.6, "1.5 eV": 8.5, "2 eV": 6.9, "3 eV": 3.8, "5 eV": 7.1}, "colour_CIELAB": {"L*": 61, "a*": 2, "b*": 8, "C*": 8}, "sunlight_absorbed_by_an_opaque_piece_percent": 63, "daylight_through_a_10_nm_film_percent": 55, "width_of_hyperbolic_range_eV": 0.0, "absorption_of_a_small_sphere_in_water_um2_per_um3": {"400 to 700 nm": 17, "700 to 1350 nm": 12}, "mean_interband_ε2_from_800_to_2500_nm": 10}, "ground_state": {"method": "r²SCAN", "program": "dft", "energy_above_hull_meV_per_atom": 68, "magnetic_order": "none"}, "notes_on_the_results": {"notes": ["The free electrons' plasma energy is 3.41 eV (3.2 across c and 3.8 along c). The plasmon is given for light polarised along c, where the crystal conducts best. That polarisation's ε₁ first rises through zero at 1.56 eV, but with an ε₂ of 4.7 that is too damped to count as a plasmon. With such a loss a zero counts only if its width is under a fifth of its energy, and this one's width is 0.85 eV. The lowest zero that is sharp, or has little loss, is the plasmon at 10.86 eV. By axis, the lowest plasmons are: 7.01 eV (a zero at 0.69 eV is too damped) across c and none under 8 eV (a zero at 1.56 eV is too damped) along c.", "Up to 8 eV, the mean ε₂ of the transitions between bands has local peaks of 18 at 0.9 eV, 11 at 4.5 eV and 9.1 at 5.4 eV. For light polarised along c, the ε₂ of the transitions between bands first reaches 1 at 0.33 eV. A clear window, in which it stays under 1 just above the plasmon, is looked for only where the plasmon lies under 5 eV.", "At 633 nm, by axis, ε is 1.3 + 9.8i across c and 4.7 + 2.7i along c. Depending on the polarisation, it reflects 39% across c and 18% along c, a contrast of 22 points by the unrounded values.", "Between 0.5 and 5 eV, a small sphere of it in water absorbs with its most prominent peak at 4.83 eV, where its cross-section for each volume is 51 μm² per μm³ and ε is 0.23 + 6.3i for the polarisation that absorbs most. The sphere's plasmon needs ε₁ near −3.5 and a small ε₂.", "From 7.01 eV to 8 eV, the highest that is looked at, ε₁ is negative for one polarisation and positive for another, and that is the widest of several such stretches. But to count as hyperbolic it has to be larger in size than ε₂ in both, and no such range is 0.05 eV wide. Within that stretch it comes nearest at 7.88 eV, where ε is 1.0 + 2.8i across c and −1.5 + 4.0i along c."]}, "run_times": {"this_property": ["r²SCAN single point with independent-particle optics (8 atoms, 507 k-points, 99 bands, k·p interpolation between the k-points): 42 s on 4 vCPUs (AMD EPYC)."]}}